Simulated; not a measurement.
{"formula": "Cu5O4(AsO4)2", "space_group": "P-1", "property": "effective masses", "method": {"name": "r²SCAN without spin–orbit coupling or phonons, as the bare bands' conductivity masses, averaged over each edge's carriers at 300 K", "program": "The DFT code and BoltzTraP2 26.3.1"}, "notes": ["A carrier's mass is the harmonic mean over directions.", "The distance to the next band is the least at one k-point, among the states within 0.1 eV of the edge.", "The moments are held in their order, which a real crystal may have lost at 300 K. Another order, even of nearly the same energy, can halve or double a heavy mass.", "The remaining notes are on the crystal's structure and ground state.", "r²SCAN can choose the wrong magnetic order, or give one to a crystal that really has none."], "caution": "Some of these results are doubtful; see the notes after them.", "values": {"electron_mass_mₑ": 3.4, "electron_masses_by_direction_mₑ": {"at 21° from [111]": 2.1, "at 7° from [1−1−1]": 3.7, "at 11° from [01−1]": 6.7}, "electron_density_of_states_mass_mₑ": 3.6, "effective_density_of_conduction_states_at_300_K_per_cm3": 1.7e+20, "distance_to_the_next_conduction_band_of_its_spin_eV": 0.09, "hole_mass_mₑ": 7.5, "hole_masses_by_direction_mₑ": {"at 2° from b": 3.1, "at 11° from [10−1]": 20, "at 22° from [111]": 39}, "hole_density_of_states_mass_mₑ": 9.0, "effective_density_of_valence_states_at_300_K_per_cm3": 6.7e+20, "distance_to_the_next_valence_band_of_its_spin_eV": 0.04}, "structure": {"cell": {"a": 5.965, "b": 6.039, "c": 7.059, "alpha": 110.98, "beta": 97.99, "gamma": 106.15}, "sites": [["Cu", "1a", 0, 0, 0], ["Cu", "2i", 0.3251, -0.0029, 0.3428], ["Cu", "2i", 0.3323, 0.4985, 0.3182], ["As", "2i", 0.183, 0.4642, 0.8119], ["O", "2i", 0.0036, 0.6178, 0.7468], ["O", "2i", 0.0103, 0.1645, 0.783], ["O", "2i", 0.3119, 0.1708, 0.1771], ["O", "2i", 0.3332, 0.3959, 0.6197], ["O", "2i", 0.347, 0.64, 0.0573], ["O", "2i", 0.3551, 0.8187, 0.5007]], "relaxed_in": "r²SCAN", "starting_structure": "a calculated one from the Alexandria database"}, "ground_state": {"method": "r²SCAN", "program": "dft", "energy_above_hull_meV_per_atom": 68, "magnetic_order": "antiferromagnetic"}, "notes_on_the_results": {"notes": ["The gap of these bands, 0.37 eV, is well under HSE06's, 1.75, but HSE06 can overstate the gaps of such compounds, so either may be the nearer.", "The real crystal may be a metal, without these band edges.", "The magnetic cell is twice as large as the crystal's primitive cell. That folds the bands, so the next band can be the same one, brought from another wavevector.", "The remaining notes are on the crystal's structure and ground state.", "Without a U, the gap in r²SCAN of a compound with moments on an open d shell can be several times too narrow."], "on_the_method": {"known_error": "We have no test on magnets or on bands as narrow as its electrons' and holes', whose masses depend strongly on the functional, and whose real carriers often hop as small polarons."}}, "run_times": {"this_property": ["r²SCAN single point with band energies, 8 runs (38 atoms, 100 k-points, spin-polarised): from 58 s (bands at 73 k-points) to 3.7 min (bands at 160 k-points) on 16 vCPUs, summing to 16 min.", "BoltzTraP2, band interpolation and Boltzmann transport (38 atoms, 26 bands, 390 irreducible k-points): 8 s on 4 vCPUs (AMD EPYC).", "Together these used 4.1 vCPU-hours."]}}